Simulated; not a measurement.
{"formula": "KBeH3", "space_group": "P2_1/c", "property": "relaxed structure and formation energy", "method": {"name": "r²SCAN", "program": "dft", "known_error": "On compounds other than oxides and halides in our tests, it missed measured formation enthalpies by 0.06 eV per atom and volumes by 1.6% on average. Its competing phases and elements may have used any of our builds. Put on one zero, their energies agreed within 0.13 meV per atom in nine of ten, but about one magnetic run in fifty ended in another state."}, "notes": ["A learned potential took the relaxation's first steps, and DFT finished it. No distortion of lower symmetry was looked for, except any that an order of spins or orbitals brings, so the crystal may be unstable against one.", "The hull is built from a list of measured and predicted phases of these elements, in the same method. Most of those were relaxed by a learned potential and then loosely by DFT, which in a few left the potential's cell as it was.", "The formation energy leaves out zero-point energy, which matters with so much hydrogen.", "A label such as H1 counts that element's sites, in the structure's order.", "The formation energy is relative to bcc K, hcp Be and H₂ molecules.", "The gap in r²SCAN is typically 20 to 30% too narrow, by our tests."], "values": {"formation_energy_eV_per_atom": -0.318, "energy_above_hull_meV_per_atom": 0, "cohesive_energy_eV_per_atom": 2.65, "band_gap_eV": 4.63, "gap_is_direct": false, "least_direct_gap_eV": 4.79, "density_g_per_cm3": 1.26, "volume_Å3_per_atom": 13.47, "magnetic_order": "none", "dimensions_of_bonding": 3, "is_polar": false, "nearest_neighbours_Å": {"Be–H": 1.41, "K–H": 2.76}, "neighbours": {"K": "10 H at 2.76 to 3.09 Å", "Be": "4 H (2 at 1.41, 1 at 1.48 and 1 at 1.50 Å) [BeH₄ tetrahedron, angles 92 to 118°]", "H1": "1 Be at 1.41 Å and 4 K at 2.81 to 3.07 Å", "H2": "1 Be at 1.41 Å and 4 K at 2.76 to 3.09 Å", "H3": "2 Be at 1.48 and 1.50 Å (88° apart) and 2 K at 2.77 and 2.78 Å"}, "shortest_distances_of_other_pairs_Å": {"Be–Be": 2.07, "K–Be": 3.16, "K–K": 3.77}, "lowest_mixture_of_other_formulas": [{"formula": "KBe2H5", "space_group": "C2", "share_of_atoms": 0.533, "formation_energy_eV_per_atom": -0.239, "structure_is_by_analogy": true}, {"formula": "K2BeH4", "space_group": "Pnma", "share_of_atoms": 0.467, "formation_energy_eV_per_atom": -0.379, "structure_is_by_analogy": true}], "energy_above_that_mixture_meV_per_atom": -13}, "structure": {"cell": {"a": 5.908, "b": 4.803, "c": 10.596, "beta": 116.39}, "sites": [["K", "4e", 0.2252, 0.2418, 0.1805], ["Be", "4e", 0.3654, 0.6566, 0.9671], ["H", "4e", 0.2618, 0.7433, 0.3271], ["H", "4e", 0.2594, 0.7505, 0.5557], ["H", "4e", 0.3559, 0.1547, 0.4631]], "relaxed_in": "r²SCAN", "before_relaxation": {"source": "a guess, made by putting other elements into another crystal's structure, and relaxing or resizing it with learned potentials", "space_group": "P2_1/c", "cell": {"a": 5.886, "b": 4.813, "c": 10.539, "beta": 117.09}, "sites": [["K", "4e", 0.225, 0.2447, 0.1809], ["Be", "4e", 0.3715, 0.6618, 0.9688], ["H", "4e", 0.2672, 0.7355, 0.3281], ["H", "4e", 0.2709, 0.7437, 0.5597], ["H", "4e", 0.3481, 0.1482, 0.4611]]}}, "notes_on_the_results": {"notes": ["Through its 4 H, Be shares an edge with 1 Be. That count leaves out K.", "Another structure of this formula, one from the Materials Project in space group P2_1/c too but with its atoms arranged differently, lies 150 meV per atom above the crystal.", "The relaxed crystal is itself among the listed phases, one built by analogy with a form of NaBeH₃.", "No moments survive from a start with parallel spins.", "The band gap is indirect, from the zone-boundary point k = (0.5, 0, 0) to Γ. The least direct gap lies at the zone-boundary point k = (0.5, 0, 0). Here k is in the reciprocal axes of the conventional cell."]}, "run_times": {"relaxation_and_ground_state": ["The learned potential PET-MAD, first guess at the structure, which DFT may not use (20 atoms): 16 s on 4 vCPUs (AMD EPYC).", "r²SCAN single point (20 atoms, 36 k-points, spin-polarised): 10 s on 4 vCPUs (AMD EPYC).", "r²SCAN single point (20 atoms, 150 k-points): 5 s on 16 vCPUs (AMD EPYC).", "r²SCAN relaxation (20 atoms, 36 k-points, 6 steps): 6 s on 16 vCPUs (AMD EPYC).", "r²SCAN single point with band energies (20 atoms, 36 k-points, bands at 88 k-points): 6 s on 16 vCPUs (AMD EPYC).", "r²SCAN single point with band energies, 2 runs (20 atoms, 36 k-points): 5 s (bands at 10 k-points) and 7 s (bands at 21 k-points) on 4 vCPUs (AMD EPYC).", "Together these used 7.1 vCPU-minutes."]}}